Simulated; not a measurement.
{"formula": "CaSn2Se3", "space_group": "P-3m1", "property": "relaxed structure and formation energy", "method": {"name": "r²SCAN+rVV10", "program": "dft"}, "notes": ["A learned potential took the relaxation's first steps, and DFT finished it. No distortion of lower symmetry was looked for, except any that an order of spins or orbitals brings, so the crystal may be unstable against one.", "The values with spin–orbit coupling rest on a further run, with no atom moved. All the others leave it out.", "The hull is built from a list of measured and predicted phases of these elements, in the same method. Most of those were relaxed by a learned potential and then loosely by DFT, which in a few left the potential's cell as it was.", "A label such as Se1 counts that element's sites, in the structure's order.", "The formation energy is relative to fcc Ca, grey Sn and trigonal Se.", "Our list of phases has no other structure of this formula, so none was compared."], "caution": "Some of these results are doubtful; see the notes after them.", "structure": {"cell": {"a": 4.227, "c": 10.434}, "sites": [["Ca", "1a", 0, 0, 0], ["Sn", "2d", "1/3", "2/3", 0.333], ["Se", "1b", 0, 0, 0.5], ["Se", "2d", "1/3", "2/3", 0.8387]], "relaxed_in": "r²SCAN+rVV10", "before_relaxation": {"source": "a calculated one from the Open Quantum Materials Database", "space_group": "P-3m1", "cell": {"a": 4.271, "c": 10.506}, "sites": [["Ca", "1a", 0, 0, 0], ["Sn", "2d", "1/3", "2/3", 0.3333], ["Se", "1b", 0, 0, 0.5], ["Se", "2d", "1/3", "2/3", 0.8389]]}}, "values": {"formation_energy_eV_per_atom": -1.029, "energy_above_hull_meV_per_atom": 69, "cohesive_energy_eV_per_atom": 3.9, "band_gap_eV": 0.47, "gap_is_direct": true, "least_direct_gap_eV": 0.47, "density_g_per_cm3": 5.29, "volume_Å3_per_atom": 26.91, "magnetic_order": "none", "formation_energy_with_spin_orbit_eV_per_atom": -1.02, "band_gap_with_spin_orbit_eV": 0.41, "least_direct_gap_with_spin_orbit_eV": 0.41, "dimensions_of_bonding": 3, "is_polar": false, "nearest_neighbours_Å": {"Ca–Se": 2.96, "Sn–Se": 3.0}, "neighbours": {"Ca": "6 Se at 2.96 Å [CaSe₆ octahedron]", "Sn": "6 Se (3 at 3.00 and 3 at 3.03 Å) [SnSe₆ octahedron]", "Se1": "6 Sn at 3.00 Å", "Se2": "3 Ca at 2.96 Å and 3 Sn at 3.03 Å"}, "lowest_mixture_of_other_formulas": [{"formula": "SnSe", "space_group": "Pnma", "share_of_atoms": 0.667, "formation_energy_eV_per_atom": -0.478, "structure_is_from": "the Materials Project"}, {"formula": "CaSe", "space_group": "Fm-3m", "share_of_atoms": 0.333, "formation_energy_eV_per_atom": -2.337, "structure_is_from": "the Materials Project"}], "energy_above_that_mixture_meV_per_atom": 69}, "notes_on_the_results": {"notes": ["With a gap as narrow as this crystal's, r²SCAN+rVV10 can put the wrong valley lowest, as it does in Ge.", "Through its 6 Se, Ca shares edges with 6 Ca and 6 Sn, and corners with 6 Sn. Through its 6 Se, Sn shares edges with 3 Ca and 9 Sn, and corners with 3 Ca and 3 Sn (Sn–Se–Sn 180°).", "No moments survive from a start with parallel spins.", "The band gap is direct, at Γ.", "In r²SCAN+rVV10, a gap as narrow as this crystal's is often half the real one, or less."], "on_the_method": {"known_error": "On compounds with a large volume per atom in our tests, it missed measured formation enthalpies by 0.06 eV per atom and volumes by 1.7% on average. Its competing phases and elements may have used any of our builds. Put on one zero, their energies agreed within 0.13 meV per atom in nine of ten, but about one magnetic run in fifty ended in another state."}}, "run_times": {"relaxation_and_ground_state": ["The learned potential PET-MAD, first guess at the structure, which DFT may not use (6 atoms): 10 s on 4 vCPUs (AMD EPYC).", "r²SCAN+rVV10 single point, 3 runs (6 atoms): from 5 s (72 k-points) to 10 s (243 k-points) on 4 vCPUs (AMD EPYC), summing to 24 s.", "r²SCAN+rVV10 relaxation (6 atoms, 144 k-points, 5 steps): 14 s on 4 vCPUs (AMD EPYC).", "r²SCAN+rVV10 single point with band energies, 2 runs (6 atoms, 144 k-points): 7 s (bands at 4 k-points) and 15 s (bands at 122 k-points) on 4 vCPUs (AMD EPYC).", "r²SCAN+rVV10+SOC single point with band energies (6 atoms, 72 k-points, bands at 7 k-points): 10 s on 4 vCPUs (AMD EPYC).", "Together these used 5.3 vCPU-minutes."]}}